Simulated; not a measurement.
{"formula": "Cr3(P2O7)2", "space_group": "P-1", "property": "band gap and magnetic moments under pressure", "method": {"name": "r²SCAN+U (U = 1 eV on Cr), from cells of slightly less and more volume with the shape and atoms relaxed, at 0 K", "program": "dft", "known_error": "In our tests of r²SCAN on nine mostly stiff crystals without moments, the gap's dE/d ln V was on average 1.0 eV from the measured one and its dE/dP 7 meV per GPa, though a soft crystal's error per GPa can be many times that, and those tests say nothing of a magnet's slopes."}, "notes": ["The remaining notes are on the crystal's structure and ground state.", "In our tests on oxides, the gap in r²SCAN with a U missed measured ones by 0.5 eV on average, and was about as often too wide as too narrow.", "r²SCAN+U can choose the wrong magnetic order, or give one to a crystal that really has none."], "caution": "The crystal's structure or ground state is in some doubt; see the notes after the results.", "values": {"gap_slope_with_pressure_meV_per_GPa": -29.5, "gap_slope_with_log_volume_eV": 2.48, "least_direct_gap_slope_with_log_volume_eV": 7.18, "log_moment_slope_with_log_volume": 0.1, "hydrostatic_bulk_modulus_GPa": 84.0}, "structure": {"cell": {"a": 4.726, "b": 7.894, "c": 12.695, "alpha": 89.66, "beta": 89.63, "gamma": 87.74}, "sites": [["Cr", "1a", 0, 0, 0], ["Cr", "1h", 0.5, 0.5, 0.5], ["Cr", "2i", 0.2126, 0.9897, 0.7633], ["Cr", "2i", 0.2663, 0.4911, 0.7306], ["P", "2i", 0.001, 0.7535, 0.5615], ["P", "2i", 0.2601, 0.2625, 0.1563], ["P", "2i", 0.2677, 0.7947, 0.3489], ["P", "2i", 0.474, 0.2506, 0.9373], ["O", "2i", 0.018, 0.7986, 0.2738], ["O", "2i", 0.0234, 0.876, 0.6501], ["O", "2i", 0.0899, 0.4001, 0.2086], ["O", "2i", 0.0942, 0.0965, 0.1399], ["O", "2i", 0.1503, 0.8412, 0.464], ["O", "2i", 0.1795, 0.5877, 0.5838], ["O", "2i", 0.2257, 0.7962, 0.0329], ["O", "2i", 0.2962, 0.2915, 0.4656], ["O", "2i", 0.3118, 0.0872, 0.9083], ["O", "2i", 0.3135, 0.3249, 0.0384], ["O", "2i", 0.395, 0.6112, 0.3624], ["O", "2i", 0.4415, 0.3824, 0.8543], ["O", "2i", 0.4558, 0.7801, 0.7925], ["O", "2i", 0.4882, 0.9192, 0.3224]], "relaxed_in": "r²SCAN+U (U = 1 eV on Cr)", "starting_structure": "a calculated one from the Materials Project"}, "ground_state": {"method": "r²SCAN+U", "program": "dft", "energy_above_hull_meV_per_atom": 6, "band_gap_eV": 1.17, "magnetic_order": "ferrimagnetic", "kind_of_order_is_decided_in_this_method": false}, "notes_on_the_results": {"notes": ["With 2% less and more volume (steps of 0.02 in ln V), and the shape and atoms relaxed, in the same magnetic order, the pressure changes by +1.78 and −1.58 GPa, which is a bulk modulus of 84.0 GPa. Each 1% of volume changes a by 0.27%, b by 0.61% and c by 0.12%, and the angles too.", "The r²SCAN+U gap changes by −50 meV when squeezed and by +49 meV when stretched, so dE/d ln V is 2.48 eV and dE/dP is −29.5 meV per GPa.", "The least direct gap changes by −144 meV when squeezed and by +144 meV when stretched, so its dE/d ln V is 7.18 eV and its dE/dP is −85.5 meV per GPa.", "The integral of the spin density's size, which is 0.49 μB per atom, changes by −0.20% when squeezed and by +0.19% when stretched, so d ln m/d ln V is 0.10. The net moment doesn't change.", "The remaining notes are on the crystal's structure and ground state.", "The magnetic order is undecided, since the lowest states are too close to rank with confidence.", "The gap depends on the order: in r²SCAN+U and on the same k-points, another state, with opposed spins and no net moment, has a gap that is 0.09 eV wider."]}, "run_times": {"this_property": ["r²SCAN+U relaxation in a fixed cell, 9 runs (42 atoms, 96 k-points, spin-polarised): from 2.5 min (5 steps) to 8.4 min (7 steps) on 16 vCPUs, summing to 36 min.", "r²SCAN+U single point with band energies, 3 runs (42 atoms, 96 k-points, spin-polarised): from 72 s (bands at 44 k-points) to 74 s (bands at 38 k-points) on 16 vCPUs, summing to 3.6 min.", "Together these used 11 vCPU-hours."]}}